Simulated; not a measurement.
{"formula": "CaEu2AsBr3", "space_group": "P4/mmm", "property": "optical response and colour of a metal", "method": {"name": "r²SCAN+rVV10", "program": "dft", "known_error": "In our tests on 21 metals, its reflectance near 633 nm missed the measured one by 4 percentage points in the median, but by 19 to 28 in copper, TiN and AuAl₂, and in an earlier test by 38 in VN."}, "notes": ["The spectrum is that of independent particles, without local fields or spin–orbit coupling. The free electrons' damping isn't calculated, but taken as 0.1 eV. The transitions between bands are smeared by 0.1 eV, and their lifetimes, which would smooth peaks and dips, are left out.", "A reflectance is a flat surface's at normal incidence, and the colour is that of its mirror reflection in daylight. They and ε are means over polarisations. The film is free-standing and has that mean ε, and the sunlight is AM1.5G. The sphere is far smaller than the wavelength, and a value for a range is a mean over photon energy.", "These are the figures of the magnetic order that is given, and can change much with that order. The plasma energy and colour can be far off if the moments are false. r²SCAN+rVV10 misplaces the f levels of Eu, so the transitions from or to them are unreliable.", "The remaining notes are on the crystal's structure and ground state.", "r²SCAN can make the volume of a compound of divalent Eu 5% too small."], "caution": "Some of these results are doubtful; see the notes after them.", "structure": {"cell": {"a": 6.041, "c": 6.001}, "sites": [["Ca", "1a", 0, 0, 0], ["Eu", "2e", 0, 0.5, 0.5], ["As", "1b", 0, 0, 0.5], ["Br", "1d", 0.5, 0.5, 0.5], ["Br", "2f", 0, 0.5, 0]], "relaxed_in": "r²SCAN+rVV10", "starting_structure": "a calculated one from the Open Quantum Materials Database"}, "values": {"unscreened_plasma_energy_of_free_electrons_eV": null, "polarisation_of_plasmon_and_onset": "none, as they are those of the mean ε", "lowest_plasmon_eV": null, "interband_onset_eV": null, "reflectance_percent": {"450 nm": 18, "550 nm": 19, "633 nm": 19, "650 nm": 19}, "permittivity_at_633_nm": {"ε1": 5.7, "ε2": 2.2}, "interband_ε2": {"0.5 eV": 6.1, "0.75 eV": 3.8, "1 eV": 2.3, "1.25 eV": 1.6, "1.5 eV": 1.3, "2 eV": 2.3, "3 eV": 2.9, "5 eV": 3.0}, "colour_CIELAB": {"L*": 51, "a*": -1, "b*": 2, "C*": 2}, "sunlight_absorbed_by_an_opaque_piece_percent": 82, "daylight_through_a_10_nm_film_percent": 72, "width_of_hyperbolic_range_eV": 0.0, "absorption_of_a_small_sphere_in_water_um2_per_um3": {"400 to 700 nm": 8.9, "700 to 1350 nm": 3.4}, "mean_interband_ε2_from_800_to_2500_nm": 2.7}, "ground_state": {"method": "r²SCAN+rVV10", "program": "dft", "energy_above_hull_meV_per_atom": 17, "magnetic_order": "ferromagnetic", "kind_of_order_is_decided_in_this_method": false}, "notes_on_the_results": {"notes": ["In this method it is a semimetal, whose few free carriers depend on how the Fermi level is smeared. Their plasma energy comes out about 0.4 eV (0.4 across c and 0.2 along c), which is too rough to count as a value, and the plasmon gets none either.", "Up to 8 eV, the mean ε₂ of the transitions between bands has a local peak of 5.0 at 6.8 eV. It is already over 1 at 0.3 eV, the lowest energy that is looked at, so no onset is given.", "Between 0.5 and 5 eV, a small sphere of it in water absorbs with its most prominent peak at 0.77 eV, where its cross-section for each volume is 4.7 μm² per μm³ and ε is 3.1 + 4.2i for the polarisation that absorbs most. By 5 eV that cross-section has risen further, to 26. The sphere's plasmon needs ε₁ near −3.5 and a small ε₂.", "The remaining notes are on the crystal's structure and ground state.", "The magnetic order is undecided, since the lowest states are too close to rank with confidence.", "r²SCAN puts europium's filled 4f states too high, which often closes a gap, and then makes its magnetic order unreliable. In that functional the crystal's electrons nearly fill whole bands, so the real one may well be a semiconductor.", "r²SCAN+rVV10 can choose the wrong magnetic order in a metal."]}, "run_times": {"this_property": ["r²SCAN+rVV10 single point with independent-particle optics (7 atoms, 392 k-points, 196-point k-mesh for the optics, 137 bands, k·p interpolation between the k-points, spin-polarised): 66 s on 16 vCPUs (Intel Xeon)."]}}